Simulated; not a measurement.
{"formula": "Ba2Pd3InGa4", "space_group": "P-4m2", "property": "optical response and colour of a metal", "method": {"name": "r²SCAN", "program": "dft", "known_error": "In our tests on 21 metals, its reflectance near 633 nm missed the measured one by 4 percentage points in the median, but by 19 to 28 in copper, TiN and AuAl₂, and in an earlier test by 38 in VN."}, "notes": ["The spectrum is that of independent particles, without local fields or spin–orbit coupling. The free electrons' damping isn't calculated, but taken as 0.1 eV. The transitions between bands are smeared by 0.1 eV, and their lifetimes, which would smooth peaks and dips, are left out.", "A reflectance is a flat surface's at normal incidence, and the colour is that of its mirror reflection in daylight. They and ε are means over polarisations. The film is free-standing and has that mean ε, and the sunlight is AM1.5G. The sphere is far smaller than the wavelength, and a value for a range is a mean over photon energy.", "The lowest plasmon is taken as the first energy at which ε₁ rises through zero with an ε₂ under 2, or under 5 if that zero is sharp. The strongest peak of energy loss can lie far higher. Over 8 eV ε₁ often grazes zero, so the plasmon can be many eV wide, and another zero could have counted. Its energy hasn't been tested against measurement."], "values": {"unscreened_plasma_energy_of_free_electrons_eV": 3.93, "least_unscreened_plasma_energy_over_polarisations_eV": 2.65, "polarisation_of_plasmon_and_onset": "across c", "lowest_plasmon_eV": 11.47, "interband_onset_eV": null, "reflectance_percent": {"450 nm": 52, "550 nm": 63, "633 nm": 63, "650 nm": 63}, "permittivity_at_633_nm": {"ε1": -8.1, "ε2": 16}, "interband_ε2": {"0.5 eV": 92, "0.75 eV": 49, "1 eV": 37, "1.25 eV": 25, "1.5 eV": 21, "2 eV": 15, "3 eV": 6.7, "5 eV": 4.9}, "plasmonic_quality_−ε1/ε2_at_633_nm": 0.5, "colour_CIELAB": {"L*": 83, "a*": -4, "b*": 10, "C*": 11}, "sunlight_absorbed_by_an_opaque_piece_percent": 35, "daylight_through_a_10_nm_film_percent": 31, "width_of_hyperbolic_range_eV": 0.0, "absorption_of_a_small_sphere_in_water_um2_per_um3": {"400 to 700 nm": 27, "700 to 1350 nm": 5.4}, "mean_interband_ε2_from_800_to_2500_nm": 40}, "structure": {"cell": {"a": 4.527, "c": 10.873}, "sites": [["Ba", "2g", 0, 0.5, 0.2563], ["Pd", "1a", 0, 0, 0], ["Pd", "2g", 0, 0.5, 0.616], ["In", "1b", 0.5, 0.5, 0], ["Ga", "1c", 0.5, 0.5, 0.5], ["Ga", "1d", 0, 0, 0.5], ["Ga", "2g", 0, 0.5, 0.8605]], "relaxed_in": "r²SCAN", "starting_structure": "a calculated one from the Alexandria database"}, "ground_state": {"method": "r²SCAN", "program": "dft", "energy_above_hull_meV_per_atom": 66, "magnetic_order": "none"}, "notes_on_the_results": {"notes": ["The free electrons' plasma energy is 3.93 eV (4.4 across c and 2.7 along c). The plasmon is given for light polarised across c, where the crystal conducts best. With the transitions between bands, the lowest plasmon lies at 11.47 eV, where that polarisation's ε₁ rises through zero and ε₂, with the free electrons' part, is 0.93.", "For light polarised across c, the ε₂ of the transitions between bands is already over 1 at 0.3 eV, the lowest energy that is looked at, so no onset is given. A clear window, in which it stays under 1 just above the plasmon, is looked for only where the plasmon lies under 5 eV.", "At 633 nm, depending on the polarisation, it reflects 60% across c and 69% along c, a contrast of 9 points.", "The absorption of a small sphere of it in water has no strong, clear peak between 0.5 and 5 eV, but rises to 86 μm² per μm³ by 5 eV. The sphere's plasmon needs ε₁ near −3.5 and a small ε₂.", "From 2.87 eV to 3.98 eV, ε₁ is negative for one polarisation and positive for another, and that is the widest of several such stretches. But to count as hyperbolic it has to be larger in size than ε₂ in both, and no such range is 0.05 eV wide. Within that stretch it comes nearest at 3.16 eV, where ε is −2.8 + 6.5i across c and 1.3 + 7.2i along c."]}, "run_times": {"this_property": ["r²SCAN single point with independent-particle optics (10 atoms, 256 k-points, 128-point k-mesh for the optics, 162 bands, k·p interpolation between the k-points): 2.4 min on 4 vCPUs (AMD EPYC)."]}}